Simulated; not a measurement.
{"formula": "Ca3Ir2Si3", "space_group": "Cmcm", "property": "orbital make-up of the electronic states", "method": {"name": "r²SCAN, with Löwdin's projections of the states", "program": "our DFT code", "known_error": "In our tests on 61 crystals, our DFT code and VASP agreed within 0.05 eV on a centre and 1 point on a share nine times in ten, but another choice of orbitals often changes a share by 10 to 60% of itself, and typically moves a centre by 0.1 eV, or by 0.3 for an early metal's d and 0.7 for a metal's p."}, "notes": ["Our DFT code projects the states on free atoms' orbitals, made orthogonal by Löwdin's method, and our own script averages over energy, so counts and shares are approximate.", "A shell's centre is the mean energy of the middle 80% of its filled states, over all its element's atoms, and its marks are the means around their 10% and 90% points. Its count includes its share of the bonds, so a formally empty shell has one too.", "Energies are from the Fermi level, and states are counted down to −12 eV, or −17 for Si 3p. A shell may have gaps between its marks, so its centre is a mean and needn't be a level. Weight in a distant band can pull a mark far out, and the centre too.", "Densities of states are of both spins, and are converged to about 5%, except beside narrow peaks and in dips. Those at the Fermi level are averaged over about 0.1 eV, so beside a steep edge they take in its tail.", "The rest of the states lies in shells that aren't named, such as most elements' outer s, or in no orbital, as between the atoms. Most metals' empty p shells aren't projected on, so their neighbours' counts and shares take in part of that weight.", "The empty d shell of Ca is projected on for the shares, and not for the counts.", "The d shell of Ca is wide enough to take in part of the neighbours' states, so its weight at the Fermi level can be too high.", "These states are calculated without spin–orbit coupling, which would split Ir 5d."], "structure": {"cell": {"a": 4.21, "b": 10.872, "c": 14.387}, "sites": [["Ca", "4c", 0, 0.1333, 0.25], ["Ca", "8f", 0, 0.4329, 0.1092], ["Ir", "8f", 0, 0.2844, 0.6056], ["Si", "4c", 0, 0.8305, 0.25], ["Si", "8f", 0, 0.1638, 0.038]], "relaxed_in": "r²SCAN", "starting_structure": "a calculated one from the Alexandria database"}, "values": {"filled_shells": {"Ir 5d": {"electrons_per_atom": 8.3, "centre_eV": -3.1, "lower_mark_eV": -5.2, "upper_mark_eV": -1.3}, "Si 3p": {"electrons_per_atom": 3.2, "centre_eV": -2.94, "lower_mark_eV": -5.5, "upper_mark_eV": -0.5}}, "states_at_the_fermi_level_per_eV_per_atom": 0.48, "mean_states_per_eV_per_atom_in_ranges_from_the_fermi_level": {"−1.5 to 0 eV": 0.53, "−0.3 to 0 eV": 0.49, "0 to 0.3 eV": 0.47, "0 to 1.5 eV": 0.41}, "shares_at_the_fermi_level_percent": {"Si 3p": 38, "Ca 3d": 25, "Ir 5d": 23, "the rest": 14}, "states_at_the_fermi_level_per_eV_per_atom_of_its_element": {"Ca 3d": 0.33, "Ir 5d": 0.44, "Si 3p": 0.49}}, "ground_state": {"method": "r²SCAN", "program": "our DFT code", "energy_above_hull_meV_per_atom": 71, "magnetic_order": "none"}, "notes_on_the_results": {"notes": ["Within 1.5 eV of the Fermi level the density of states, per eV and atom and averaged over about 0.1 eV, is highest (0.68) at −0.40 eV. Within 1.5 eV of the Fermi level it is lowest (0.27) at +1.30 eV."]}, "run_times": {"this_property": ["Our DFT code, r²SCAN single point with density of states, 2 runs (16 atoms, 243 k-points, 1,445-point k-mesh for the density of states): 74 s to 2.0 min each on 16 vCPUs (Intel Xeon).", "Of these, the runs added for the analysis of the shells (methods run: r²SCAN) used 32 vCPU-minutes.", "Of these, the runs added for the analysis of the Fermi level (methods run: r²SCAN) used 20 vCPU-minutes.", "A calculation may also rest on runs that weren't added for it."]}}